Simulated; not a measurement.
{"formula": "MgTe2O5", "space_group": "Pbcn", "property": "band gap", "method": {"name": "HSE06, without phonons or spin–orbit coupling, but for the values that name the coupling", "program": "dft", "known_error": "In our tests on 150 semiconductors to which it gave 1 to 4 eV, HSE06 missed the measured gap by 0.3 eV on average, and was up to about 1 eV too narrow in ionic ones."}, "notes": ["The change that spin–orbit coupling makes to the gap is from HSE06 made self-consistent with it.", "In our tests on 16 gaps under 4 eV, HSE06 with the coupling was 0.2 eV narrower than measured on average, and it can be 1 eV narrower in an ionic crystal."], "structure": {"cell": {"a": 7.291, "b": 10.697, "c": 5.988}, "sites": [["Mg", "4c", 0, 0.0574, 0.25], ["Te", "8d", 0.1347, 0.3455, 0.009], ["O", "4c", 0, 0.4372, 0.25], ["O", "8d", 0.1485, 0.066, 0.5504], ["O", "8d", 0.1897, 0.2051, 0.1832]], "relaxed_in": "r²SCAN", "starting_structure": "a measured one from the Crystallography Open Database"}, "values": {"band_gap_eV": 3.37, "gap_type": "direct", "valence_top_at": "Γ", "conduction_bottom_at": "Γ", "least_direct_gap_eV": 3.37, "band_gap_with_spin_orbit_eV": 3.32, "least_direct_gap_with_spin_orbit_eV": 3.32}, "ground_state": {"method": "r²SCAN", "program": "dft", "energy_above_hull_meV_per_atom": 10, "band_gap_eV": 2.74, "band_gap_with_spin_orbit_eV": 2.69, "magnetic_order": "none"}, "run_times": {"this_property": ["HSE06 single point with band energies (32 atoms, 24 k-points, bands at 1 k-point): 55 s on 16 vCPUs (AMD EPYC).", "HSE06 single point (32 atoms, 8 k-points): 14 s on 16 vCPUs (AMD EPYC).", "HSE06+SOC single point (32 atoms, 8 k-points): 63 s on 32 vCPUs (AMD EPYC).", "Together these used 52 vCPU-minutes."]}}